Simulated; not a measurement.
{"formula": "SrPtO3", "space_group": "P6_3mc", "property": "band gap", "method": {"name": "HSE06, without phonons or spin–orbit coupling, but for the values that name the coupling", "program": "dft", "known_error": "We have no test on such crystals, and in our tests on nine compounds of Pd, Pt or Ir without moments, none an oxide, fluoride or chloride, HSE06 missed the measured gap by 0.3 eV on average, either way."}, "notes": ["If this gap lies between the filled and the empty d levels of Pt, excitations within that shell can absorb light far below it.", "HSE06's band edges were sought on its k-mesh, at points where the ground state's bands lie at or near their edges, and where its own levels pointed to a narrower gap. So a place that symmetry doesn't fix is usually taken from those bands, and is only rough.", "The change that spin–orbit coupling makes to the gap is from HSE06 made self-consistent with it.", "Coordinates of k are in the reciprocal axes of the conventional cell."], "structure": {"cell": {"a": 5.498, "c": 5.543}, "sites": [["Sr", "2b", "1/3", "2/3", 0], ["Pt", "2a", 0, 0, 0.0983], ["O", "6c", 0.1552, 0.8448, 0.346]], "relaxed_in": "r²SCAN", "starting_structure": "a calculated one from the Alexandria database"}, "values": {"band_gap_eV": 3.66, "gap_type": "indirect", "valence_top_at": "M", "conduction_bottom_at": "near k = (0.5, 0, 0.44)", "least_direct_gap_eV": 3.8, "least_direct_gap_at": "M", "band_gap_with_spin_orbit_eV": 3.53, "least_direct_gap_with_spin_orbit_eV": 3.65}, "ground_state": {"method": "r²SCAN", "program": "dft", "energy_above_hull_meV_per_atom": 67, "band_gap_eV": 2.33, "band_gap_with_spin_orbit_eV": 2.18, "magnetic_order": "none"}, "notes_on_the_results": {"notes": ["The remaining notes are on the crystal's structure and ground state.", "The crystal lies 67 meV per atom above another structure of this formula, one built by analogy with a form of CaPtO₃, in space group Cmcm."]}, "run_times": {"this_property": ["HSE06 single point with band energies, 2 runs (10 atoms): 11 s (3×3×3 k-mesh, bands at 3 k-points) and 26 s (100 k-points, bands at 5 k-points) on 16 vCPUs (AMD EPYC).", "HSE06+SOC single point with band energies (10 atoms, 3×3×3 k-mesh, bands at 3 k-points): 68 s on 16 vCPUs (AMD EPYC).", "Together these used 28 vCPU-minutes."]}}